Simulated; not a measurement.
{"formula": "Co5MnS8", "space_group": "F-43m", "property": "Bader charges", "method": {"name": "r²SCAN, with Bader's analysis of the density", "program": "our DFT code", "known_error": "In our tests on over 100 crystals, our DFT code's and VASP's mean charges of an element differed by 0.01 e in the median, and by about 0.3 e at most, in perchlorates, where our DFT code's match a calculation with all the electrons."}, "notes": ["Sites are numbered by element in the order of the structure's list, and are given only where an element's atoms differ by 0.05 e or more.", "A Bader charge is not an oxidation state: in a salt it's usually smaller, and in an alloy it also counts how the atoms share the space.", "Our own script averages the atoms' charges, and gives any maximum of the density on a bond between two like atoms of a non-metal or metalloid to those atoms.", "The remaining notes are on the crystal's structure and ground state.", "r²SCAN's large moments can open a gap in a chalcogenide or pnictide of Fe, Co or Ni that is really a metal, as FeSe is, though a real gap may also be over twice as wide.", "r²SCAN can choose the wrong magnetic order, or give one to a crystal that really has none."], "values": {"mean_charges_e": {"Co": 0.82, "Mn": 1.19, "S": -0.66}, "charges_of_unlike_sites_e": {"Co1": 0.86, "Co2": 0.81}, "mean_basin_volumes_Å3": {"Co": 9.9, "Mn": 13.0, "S": 19.4}}, "structure": {"cell": {"a": 9.547}, "sites": [["Co", "4a", 0, 0, 0], ["Co", "16e", 0.6252, 0.6252, 0.6252], ["Mn", "4c", 0.25, 0.25, 0.25], ["S", "16e", 0.3898, 0.3898, 0.3898], ["S", "16e", 0.8626, 0.8626, 0.8626]], "relaxed_in": "r²SCAN", "starting_structure": "a calculated one from the Alexandria database"}, "ground_state": {"method": "r²SCAN", "program": "our DFT code", "energy_above_hull_meV_per_atom": 9, "magnetic_order": "ferrimagnetic"}, "run_times": {"this_property": ["Our DFT code, r²SCAN single point with Bader charges (14 atoms, 6×6×6 k-mesh, spin-polarised): 69 s on 4 vCPUs (AMD EPYC)."]}}